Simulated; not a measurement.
{"formula": "BN", "space_group": "F-43m", "property": "a dopant's or impurity's charge states, levels and formation energy", "of": {"defect": "Sb on B's site"}, "series": ["Guests on B's site in BN (F-43m)", "Sb on B's site in different crystals"], "results": {"r²SCAN": {"method": {"name": "r²SCAN supercell at one k-point, searched from several starting structures in PBEsol, corrected for its size, and set against HSE06's band edges, with the energies of the states that are stable or nearly so from a larger supercell of 280 atoms", "program": "VASP 6.6.1 for the supercells and the alignment of the band edges, and our DFT code for the host's permittivities, gap in HSE06 and competing phases, with our own scripts for the search, the relaxations and the size correction", "known_error": "As it's run here, against 16 measured levels of s and p elements on a site (12 in Si or Ge), this method was 0.09 eV off on average, or 7% of the gap (34% at worst), where guessing mid-gap is 31% off. That passed our mark. It gave no value for 2 more. The tests of the method as it's run here weren't blind: the calculation, and our rules for which values count, were refined after results on those cases had been seen, though nothing was fitted to them. Formation energies were checked only for 8 interstitial 3d metals in Si, and were 0.43 eV (16%) from measured ones on average, and mostly too low.", "formation_energies": "They are VASP's, all lowered by 0.13 eV, which is our DFT code's difference from it on single points at a charge of +2, each with its own elements. That is because VASP's PAW files here are lighter."}, "values": {"host_band_gap_in_HSE06_eV": 5.79, "stable_charges": [2, 1, 0], "further_charges_may_be_stable": true, "transition_levels": [{"charges": "+2/+1", "above_valence_band_eV": 3.94, "below_conduction_band_eV": 1.85}, {"charges": "+1/0", "above_valence_band_eV": 4.77, "below_conduction_band_eV": 1.02}], "formation_energy_with_fermi_level_at_valence_band_top_eV": {"+2": 6.43, "+1": 10.37, "0": 15.14}, "formation_energy_with_fermi_level_in_mid_gap_eV": 12.22, "growth_for_these_energies": {"favours_the_defect": "most", "chemical_potentials_from_elements_at_0_K_eV": {"Sb": 0.0, "B": -1.6}, "in_equilibrium_with": ["N₂ gas at 1000 K and 1 bar", "elemental Sb"]}, "unpaired_electrons": {"+2": 0, "+1": 1, "0": 0}, "capture_of_a_carrier": {"charge_before": 1, "captures": "hole", "zero_phonon_line_eV": 3.94, "relaxation_energy_eV": 0.98, "mean_phonon_energy_meV": 109, "huang_rhys_factor": 9.0, "classical_barrier_to_nonradiative_capture_eV": 2.23, "emission_peak_if_radiative_eV": 2.96, "emission_width_at_300_K_eV": 0.78}}, "bader_charges": {"method": "Bader's partition of r²SCAN's density in our DFT code, on VASP's structures and spins, in units of e. They are usually much smaller than formal charges.", "by_the_cell's_charge": {"+2": {"guest": 2.64, "atom_that_it_replaces": 2.26, "nearest_neighbours": [{"element": "N", "count": 4, "mean_charge": -2.01, "in_the_perfect_crystal": -2.26}]}, "+1": {"guest": 2.23, "atom_that_it_replaces": 2.26, "nearest_neighbours": [{"element": "N", "count": 4, "mean_charge": -2.08, "in_the_perfect_crystal": -2.26}]}, "0": {"guest": 1.92, "atom_that_it_replaces": 2.26, "nearest_neighbours": [{"element": "N", "count": 4, "mean_charge": -2.14, "in_the_perfect_crystal": -2.26}]}}}, "second_code": {"method": "Our DFT code repeated the stable states in r²SCAN as single points on VASP's structures and spins, with its own PAW files and its own energies of the elements. It then searched each for a lower electronic state, with the spin free and the atoms held. The structures, the band edges, any change in a larger supercell and any hydrogen-like estimate are taken from the first calculation, so those aren't checked.", "levels_above_valence_band": {"(+2/+1)": {"VASP_eV": 3.94, "dft_eV": 3.97, "difference_as_percent_of_the_gap": 0.5}, "(+1/0)": {"VASP_eV": 4.77, "dft_eV": 4.74, "difference_as_percent_of_the_gap": -0.6}}, "formation_energy_from_the_elements_in_mid_gap": {"VASP_eV": 13.95, "dft_eV": 13.82, "difference_as_percent": -0.9}, "search_by_charge": {"+2": "It found no state more than 0.05 eV lower.", "+1": "It found no state more than 0.05 eV lower.", "0": "It found no state more than 0.05 eV lower."}}, "g0w0": {"method": "Our DFT code ran G₀W₀ from r²SCAN, without spin–orbit coupling, on the host's own cell, with a k-mesh of 6×6×6, and on the defect's closed shells, with the supercell's 128 sites and one k-point. A closed shell's quasiparticle gives the level with the atoms held, and our own code corrects that for the cell's size, taking its charge as a point. VASP's energy of the relaxation that follows is added where an electron leaves, and subtracted where one arrives. A level that takes several electrons at once is the mean of its steps. These levels weren't converged in the cell's size or checked against measurements, and a d or f level can depend strongly on the functional from which G₀W₀ starts.", "host's_gap_eV": 6.64, "levels": {"(+2/+1)": {"r²SCAN's_level_as_percent_of_HSE06's_gap": 68, "G₀W₀'s_level_above_its_valence_band_eV": 4.31, "as_percent_of_its_gap": 65, "steps": [{"from_charge": 2, "to_charge": 1, "G₀W₀'s_level_with_the_atoms_held_eV": 5.21, "r²SCAN's_relaxation_energy_eV": 0.82, "change_in_a_larger_supercell_eV": -0.07}]}, "(+1/0)": {"r²SCAN's_level_as_percent_of_HSE06's_gap": 82, "G₀W₀'s_level_above_its_valence_band_eV": 5.11, "as_percent_of_its_gap": 77, "steps": [{"from_charge": 0, "to_charge": 1, "G₀W₀'s_level_with_the_atoms_held_eV": 4.35, "r²SCAN's_relaxation_energy_eV": 0.85, "change_in_a_larger_supercell_eV": -0.09}]}}}}, "HSE06": {"method": {"name": "HSE06 supercell at one k-point, with the atoms relaxed from where r²SCAN left them after a search in PBEsol, and corrected for its size, with r²SCAN's changes of energy in a larger supercell of 280 atoms", "program": "Our DFT code, after the semilocal runs in VASP 6.6.1, with our own scripts for the search, the relaxations and the size correction", "known_error": "As it's run here, against 18 measured levels of s and p elements on a site (13 in Si or Ge), this method was 0.08 eV off on average, or 9% of the gap (36% at worst), and mostly too high, where guessing mid-gap is 32% off. That passed our mark. The tests of the method as it's run here weren't blind: the calculation, and our rules for which values count, were refined after results on those cases had been seen, though nothing was fitted to them."}, "values": {"host_band_gap_eV": 5.79, "stable_charges": [2, 1, 0], "further_charges_may_be_stable": true, "transition_levels": [{"charges": "+2/+1", "above_valence_band_eV": 3.92, "below_conduction_band_eV": 1.87}, {"charges": "+1/0", "above_valence_band_eV": 4.65, "below_conduction_band_eV": 1.14}], "capture_of_a_carrier": {"charge_before": 1, "captures": "hole", "zero_phonon_line_eV": 3.92, "relaxation_energy_eV": 0.99, "mean_phonon_energy_meV": 108, "huang_rhys_factor": 9.1, "classical_barrier_to_nonradiative_capture_eV": 2.19, "emission_peak_if_radiative_eV": 2.94, "emission_width_at_300_K_eV": 0.78}}}, "DD-RSH-CAM": {"method": {"name": "DD-RSH-CAM supercell at one k-point, with the atoms relaxed from where r²SCAN left them after a search in PBEsol, and corrected for its size, with r²SCAN's changes of energy in a larger supercell of 280 atoms", "program": "Our DFT code, after the semilocal runs in VASP 6.6.1, with our own scripts for the search, the relaxations and the size correction", "known_error": "As it's run here, against 16 measured levels of s and p elements on a site (13 in Si or Ge), this method was 0.10 eV off on average, or 10% of the gap (42% at worst), and mostly too high, where guessing mid-gap is 31% off. That passed our mark. It gave no value for 2 more. The tests of the method as it's run here weren't blind: the calculation, and our rules for which values count, were refined after results on those cases had been seen, though nothing was fitted to them."}, "values": {"host_band_gap_eV": 6.54, "stable_charges": [2, 1, 0], "further_charges_may_be_stable": true, "transition_levels": [{"charges": "+2/+1", "above_valence_band_eV": 4.45, "below_conduction_band_eV": 2.09}, {"charges": "+1/0", "above_valence_band_eV": 5.19, "below_conduction_band_eV": 1.35}], "capture_of_a_carrier": {"charge_before": 1, "captures": "hole", "zero_phonon_line_eV": 4.45, "relaxation_energy_eV": 1.01, "mean_phonon_energy_meV": 109, "huang_rhys_factor": 9.3, "classical_barrier_to_nonradiative_capture_eV": 2.92, "emission_peak_if_radiative_eV": 3.44, "emission_width_at_300_K_eV": 0.79}}}}, "agreement": "The functionals r²SCAN, HSE06 and DD-RSH-CAM agree that this defect can turn positive (a donor level), and that it is stable at a charge of +2, +1 and 0. A level counts here however deep it is, and needn't dope the crystal. Further charges may be stable in each. Of the levels that can be compared, (+1/0) differs most: r²SCAN, HSE06 and DD-RSH-CAM put it 82%, 80% and 79% of the way up their gaps, and differ by 3% of the gap. These results aren't independent: the hybrids start from r²SCAN's structures and spins, or from each other's, and try no other charge, and r²SCAN takes HSE06's band edges.", "formation_energy_from_the_elements_in_mid_gap": {"about": "The guest comes from its element at 0 K, and any atom that it replaces returns to its own, so no compound limits their chemical potentials. The Fermi level is in the middle of HSE06's gap, and each method has its own lowest charge there. The elements have r²SCAN's structures and magnetic orders in each method, but for weak moments and moves worth under 0.05 eV, and any change that r²SCAN found in a larger supercell is added in each. Unless it's noted otherwise, the r²SCAN and rev-vdW-DF2 values are VASP's, shifted by our DFT code's difference from it on single points in r²SCAN. The HSE06 value comes from the same code and supercells as its levels, with no dispersion forces. The rev-vdW-DF2 value comes from single points in VASP on r²SCAN's structures and spins, at each charge within 0.5 eV of the lowest in r²SCAN. HSE06's and rev-vdW-DF2's formation energies haven't been checked against measurements.", "r²SCAN": {"program": "VASP, shifted towards our DFT code", "charge": 2, "energy_eV": 13.82}, "HSE06": {"program": "our DFT code", "charge": 2, "energy_eV": 13.76, "by_charge_with_fermi_level_at_valence_band_top_eV": {"+2": 7.97, "+1": 11.89, "0": 16.54}}, "rev-vdW-DF2": {"program": "VASP, shifted towards our DFT code", "charge": 2, "energy_eV": 14.08}, "agreement": {"on_the_sign": "they agree", "spread_eV": 0.32, "spread_as_percent_of_the_mean_size": 2}}, "explaining_quantities": {"about": "These are for the first supercell, and the charges that came out stable, except those whose energy is only an estimate. Each functional relaxes from the last one's structure, and stops once it's predicted to gain under 8 meV more (16 in r²SCAN, after its first step), so distances may be a few hundredths of an Å off its own minimum, or still the last one's. One k-point can split bonds that should be equal, by as much as 6% for a soft centre in a narrow gap, and so a splitting of that size doesn't show a real distortion. A guest's move off its site may be false too. Orbitals are Kohn–Sham ones at the supercell's one k-point, which misses the band edges, and count from that functional's own valence-band top with no correction for the cell's charge, so they aren't transition levels. The nearest atoms needn't all be bonded.", "host_band_edges_on_r²SCAN's_structure_with_the_mean_potentials_aligned": {"r²SCAN": {"valence_band_top_eV": 0.0, "conduction_band_bottom_eV": 4.98}, "HSE06": {"valence_band_top_eV": -0.7, "conduction_band_bottom_eV": 5.09}}, "host_static_permittivity_in_r²SCAN_principal_values": [6.9, 6.9, 6.9], "r²SCAN": {"moments_and_shares": "within VASP's atomic spheres", "nearest_atoms_of_the_replaced_atom_Å": {"N": [1.56, 1.56, 1.56, 1.56]}, "by_charge": {"+2": {"nearest_atoms_Å": {"N": [1.86, 1.86, 1.86, 1.86]}, "guest_off_its_site_Å": 0.01, "largest_move_of_a_host_atom_Å": 0.3, "the_cell's_moment_μB": 0, "highest_filled_orbital": {"eV": -0.31, "percent_on_the_guest": 0}, "lowest_empty_orbital": {"eV": 4.49, "percent_on_the_guest": 26}}, "+1": {"nearest_atoms_Å": {"N": [1.9, 1.9, 1.9, 1.93]}, "guest_off_its_site_Å": 0.16, "largest_move_of_a_host_atom_Å": 0.38, "the_cell's_moment_μB": 1, "moment_on_the_guest_μB": 0.2, "highest_filled_orbital": {"eV": 3.63, "percent_on_the_guest": 32}, "lowest_empty_orbital": {"eV": 4.89, "percent_on_the_guest": 30}}, "0": {"nearest_atoms_Å": {"N": [1.91, 1.91, 1.92, 1.99], "B": [2.36, 2.36, 2.37]}, "guest_off_its_site_Å": 0.3, "largest_move_of_a_host_atom_Å": 0.43, "the_cell's_moment_μB": 0, "highest_filled_orbital": {"eV": 3.91, "percent_on_the_guest": 32}, "lowest_empty_orbital": {"eV": 5.63, "percent_on_the_guest": 7}}}}, "HSE06": {"moments_and_shares": "Hirshfeld's and Voronoi's, in our DFT code", "nearest_atoms_of_the_replaced_atom_Å": {"N": [1.56, 1.56, 1.56, 1.56]}, "by_charge": {"+2": {"nearest_atoms_Å": {"N": [1.85, 1.85, 1.85, 1.85]}, "guest_off_its_site_Å": 0.01, "largest_move_of_a_host_atom_Å": 0.29, "the_cell's_moment_μB": 0, "highest_filled_orbital": {"eV": -0.33, "percent_on_the_guest": 0}, "lowest_empty_orbital": {"eV": 5.57, "percent_on_the_guest": 26}}, "+1": {"nearest_atoms_Å": {"N": [1.89, 1.89, 1.89, 1.93]}, "guest_off_its_site_Å": 0.17, "largest_move_of_a_host_atom_Å": 0.37, "the_cell's_moment_μB": 1, "moment_on_the_guest_μB": 0.28, "highest_filled_orbital": {"eV": 3.92, "percent_on_the_guest": 26}, "lowest_empty_orbital": {"eV": 5.82, "percent_on_the_guest": 20}}, "0": {"nearest_atoms_Å": {"N": [1.91, 1.91, 1.91, 1.99], "B": [2.37, 2.37, 2.37]}, "guest_off_its_site_Å": 0.29, "largest_move_of_a_host_atom_Å": 0.42, "the_cell's_moment_μB": 0, "highest_filled_orbital": {"eV": 4.18, "percent_on_the_guest": 24}, "lowest_empty_orbital": {"eV": 6.45, "percent_on_the_guest": 3}}}}, "DD-RSH-CAM": {"moments_and_shares": "Hirshfeld's and Voronoi's, in our DFT code", "nearest_atoms_of_the_replaced_atom_Å": {"N": [1.56, 1.56, 1.56, 1.56]}, "by_charge": {"+2": {"nearest_atoms_Å": {"N": [1.85, 1.85, 1.85, 1.85]}, "guest_off_its_site_Å": 0.01, "largest_move_of_a_host_atom_Å": 0.29, "the_cell's_moment_μB": 0, "highest_filled_orbital": {"eV": -0.35, "percent_on_the_guest": 0}, "lowest_empty_orbital": {"eV": 6.52, "percent_on_the_guest": 25}}, "+1": {"nearest_atoms_Å": {"N": [1.88, 1.88, 1.88, 1.93]}, "guest_off_its_site_Å": 0.17, "largest_move_of_a_host_atom_Å": 0.37, "the_cell's_moment_μB": 1, "moment_on_the_guest_μB": 0.28, "highest_filled_orbital": {"eV": 4.04, "percent_on_the_guest": 27}, "lowest_empty_orbital": {"eV": 6.69, "percent_on_the_guest": 18}}, "0": {"nearest_atoms_Å": {"N": [1.9, 1.9, 1.9, 1.99], "B": [2.37, 2.37, 2.37]}, "guest_off_its_site_Å": 0.29, "largest_move_of_a_host_atom_Å": 0.42, "the_cell's_moment_μB": 0, "highest_filled_orbital": {"eV": 4.36, "percent_on_the_guest": 24}, "lowest_empty_orbital": {"eV": 7.25, "percent_on_the_guest": 3}}}}}, "structure": {"host": {"relaxed_in": "r²SCAN", "relaxed_by": "our DFT code", "cell": {"a": 3.61}, "sites": [["B", "4a", 0, 0, 0], ["N", "4c", 0.25, 0.25, 0.25]], "starting_structure": "a measured one from the Crystallography Open Database"}, "defect_in_r²SCAN": {"supercell_vectors_Å": [[-7.219, 0.0, 7.219], [0.0, 7.219, 7.219], [-7.219, 7.219, 0.0]], "the_16_nearest_atoms_from_the_guest_by_charge_Å": {"+2": [["N", 1.08, -1.08, -1.07], ["N", 1.07, 1.07, 1.08], ["N", -1.07, -1.07, 1.08], ["N", -1.08, 1.08, -1.07], ["B", 0.0, -1.88, -1.87], ["B", 1.88, 0.0, -1.87], ["B", -1.88, 0.0, -1.87], ["B", 0.0, 1.88, -1.87], ["B", 1.88, -1.88, 0.01], ["B", -1.88, -1.88, 0.01], ["B", 1.88, 1.88, 0.01], ["B", -1.88, 1.88, 0.01], ["B", 0.0, -1.88, 1.89], ["B", 1.88, 0.0, 1.89], ["B", -1.88, 0.0, 1.89], ["B", 0.0, 1.88, 1.89]], "+1": [["N", 1.26, 1.0, 1.0], ["N", -1.01, 1.0, -1.26], ["N", -1.0, -1.26, 1.0], ["N", 1.12, -1.12, -1.11], ["B", -1.77, 1.77, -0.12], ["B", 0.12, 1.77, 1.77], ["B", -1.77, -0.12, 1.77], ["B", 0.08, 1.78, -1.98], ["B", -1.78, -0.08, -1.99], ["B", 1.99, -0.08, 1.78], ["B", 0.08, -1.99, 1.78], ["B", 1.99, 1.78, -0.08], ["B", -1.78, -1.99, -0.08], ["B", 1.94, -0.09, -1.94], ["B", 0.09, -1.95, -1.94], ["B", 1.94, -1.95, -0.09]], "0": [["N", -0.91, 0.91, -1.41], ["N", -0.91, -1.41, 0.91], ["N", 1.42, 0.91, 0.91], ["N", 1.15, -1.15, -1.15], ["B", -1.67, 1.67, -0.19], ["B", 0.19, 1.66, 1.67], ["B", -1.67, -0.19, 1.67], ["B", 0.15, 1.69, -2.08], ["B", -1.69, -0.15, -2.08], ["B", 0.15, -2.08, 1.69], ["B", 2.08, -0.15, 1.69], ["B", 2.08, 1.69, -0.15], ["B", -1.69, -2.09, -0.15], ["N", -0.73, 2.57, 0.73], ["N", -2.57, 0.72, 0.73], ["N", -0.73, 0.73, 2.57]]}}}, "notes": {"on all the methods": ["Charges from +2 to 0 were calculated, in a supercell of 128 atoms whose images lie 10.2 Å apart. There, at one mean-value k-point, away from Γ, VASP relaxed 30 defect structures with PBEsol, and then, with r²SCAN, the best at each charge that the defect held. A relaxation stops, often at its first step in the second functional, once it is predicted to gain under 4 meV more in the first or 8 meV in the second (16 after its first step), and that gain is counted. One that runs out of steps may have up to 50 meV left. The size correction (after Kumagai and Oba) uses a static permittivity of 6.9. Of the structures in PBEsol, 20 began from random distortions, at charges of +2, +1 and 0. Where PBEsol left other forms near the best there, the lowest few were relaxed in r²SCAN too. That stage found no clearly lower state that is counted.", "No run was made at a negative charge, since the search stops where PBEsol shows no level of the defect's own for more electrons, so such a state isn't ruled out.", "Only the nearest neighbours are listed, so longer bonds may be left out.", "Every value leaves out spin–orbit coupling, which in r²SCAN hardly changes the host's gap.", "The host was relaxed with its symmetry kept. On a coarser k-mesh that both codes took, VASP's gap with the supercell's PAW files differs from our DFT code's in HSE06 by −0.008 eV (−0.1%), and in DD-RSH-CAM by −0.005 eV (−0.1%).", "DD-RSH-CAM's share of exact exchange comes from the electronic permittivity in r²SCAN, and wasn't made self-consistent. Fitted to the screening in the random-phase approximation on r²SCAN's bands, its inverse range is 1.65 Å⁻¹.", "The search can still miss a lower structure. In 91 settled defects of a random sample, twelve further random starting structures at each charge that they held lowered the least energy at some Fermi level by over 0.1 eV in 11, in r²SCAN's first supercell. The median of those falls was 0.4 eV (17% of the gap), and the largest 1.9 eV. Counting unstable charges too, 27 of 424 states fell by over 0.1 eV. This record's values include no such further random structures.", "To scale any error here, 0.1 eV is 1.7% of this crystal's gap in HSE06. The tests and other runs of ours that the methods' notes cite mostly used earlier builds of the programs."], "on r²SCAN": ["Aligned by the mean electrostatic potential, HSE06's valence-band top lies 0.70 eV below r²SCAN's, and its conduction-band bottom 0.11 eV above r²SCAN's, whose gap is 4.98 eV with the supercell's settings. Unless it is said below, a deep level stays put while those edges move, so its depth changes by that edge's shift.", "With r²SCAN, VASP also relaxed the states that are stable or nearly so in a larger supercell, of 280 atoms whose images lie 13.0 Å apart, and corrected them likewise. That changed their energies by −0.27 eV at +2, −0.34 eV at +1 and −0.43 eV at 0. The results include those changes, while the structures and the relaxation that follows a capture are the first cell's. Any other charge takes the change of the nearest one that was repeated. Counting from the valence-band top, the first cell alone gave (+2/+1) at 4.01 eV; (+1/0) at 4.86 eV. A still larger cell might move the formation energy by up to as much again, either way.", "At a charge of +2, it has 4 N at 1.86 Å, where B had 4 N at 1.56 Å. At a charge of +1, with one unpaired electron and 87% of the atoms' spin on one Sb and three N, it has 4 N at 1.90 to 1.93 Å, where B had 4 N at 1.56 Å. At a charge of 0, it has 4 N at 1.91 to 1.99 Å, where B had 4 N at 1.56 Å, and lies 0.3 Å off the site.", "At a charge of +1 the defect can capture a hole from the valence-band top, which frees 3.94 eV. The atoms then move, by 2.0 amu^½ Å in mass-weighted distance, and give 0.98 eV to phonons, so the emission peaks at 2.96 eV. Of that relaxation, 0.16 eV is the correction for the cell's size, mostly for the ions' polarisation beyond it. The motion and its forces are only those within the cell. By the forces that set off that motion, the phonons' mean energy is 109 meV, and so the Huang–Rhys factor is 9.0. That makes the band 0.77 eV wide at half its height in the cold, and 0.78 eV at 300 K. The two states' parabolas cross 2.2 eV up, which is the classical barrier to capture without light. Any error in HSE06's gap passes into these energies. Stiff modes rule the phonons' mean energy, so the Huang–Rhys factor is a lower bound. In our tests of an earlier version of this method in GaN, emission peaks were 0.15 to 0.9 eV too low, or 4 to 26% of its gap.", "N₂ is taken as no richer than at 1000 K and 1 bar, and all else is at 0 K.", "The supercell's shape and volume were held, and the strain around this Sb reaches its images, so the formation energies may be too high or too low.", "The size correction reaches 1.9 eV in the first supercell, so the energy at a charge of +2 is less sure. HSE06 often makes so wide a gap too narrow, by a few tenths of an eV or, in the widest, by over 2 eV, so levels may lie further from one edge or both than is given, and one just inside the true gap may be missed. The edges' error also passes into the formation energies of charged states, and of those with a shallow or localised carrier.", "The chemical potentials rest on energies at 0 K in r²SCAN, by our DFT code, of the elements, the host and any competing phases, each relaxed within its symmetry and searched for lower magnetic states in small cells. Those phases were picked from lists of known and predicted crystals by earlier calculations and learned potentials' estimates, so one may have been missed. Unmeasured cells that seem to be only the host with a little of the guest weren't counted."], "on HSE06": ["Our DFT code then relaxed the perfect cell and three of the defect's structures in HSE06, on the same lattice. The perfect cell's atoms hardly moved. The valence-band top is the perfect cell's highest level, moved by HSE06's step from its k-point to the true top, and the gap of 5.8 eV is HSE06's by our DFT code.", "At each structure's end our DFT code searched for a lower electronic state, with the net spin free. The atoms were held in that search, so it can miss a state that is lower only once they have moved. For the states that count it found none more than 0.03 eV lower.", "With r²SCAN, VASP also relaxed the states that are stable or nearly so in a larger supercell, of 280 atoms whose images lie 13.0 Å apart, and corrected them likewise. That changed their energies by −0.27 eV at +2, −0.34 eV at +1 and −0.43 eV at 0. HSE06 wasn't run in that cell, and its energies at those charges are given the same changes. Any other charge takes the change of the nearest one that was repeated.", "As the Fermi level rises through the gap, the defect's charge goes from +2 to +1, then 0. (+2/+1) lies 3.92 eV above the valence-band top and 1.87 eV below the conduction-band bottom. (+1/0) lies 4.65 eV above the valence-band top and 1.14 eV below the conduction-band bottom. No negative state was found to be stable in the gap.", "Counting from the valence-band top, the study from r²SCAN's energies, in the same gap, has (+2/+1) at 3.94 eV; (+1/0) at 4.77 eV.", "At a charge of +2, it has 4 N at 1.85 Å, where B had 4 N at 1.56 Å. At a charge of +1, with one unpaired electron and 67% of the atoms' spin on one Sb and three N, it has 4 N at 1.89 to 1.93 Å, where B had 4 N at 1.56 Å. At a charge of 0, it has 4 N at 1.91 to 1.99 Å, where B had 4 N at 1.56 Å, and lies 0.3 Å off the site.", "The defect's own relaxation in HSE06 gained 0.01 eV at +2, 0.01 eV at +1 and 0.01 eV at 0.", "At a charge of +1 the defect can capture a hole from the valence-band top, which frees 3.92 eV. The atoms then move, by 2.0 amu^½ Å in mass-weighted distance, and give 0.99 eV to phonons, so the emission peaks at 2.94 eV. Of that relaxation, 0.16 eV is the correction for the cell's size, mostly for the ions' polarisation beyond it. The motion and its forces are only those within the cell. By the forces that set off that motion, the phonons' mean energy is 108 meV, and so the Huang–Rhys factor is 9.1. That makes the band 0.77 eV wide at half its height in the cold, and 0.78 eV at 300 K. The two states' parabolas cross 2.2 eV up, which is the classical barrier to capture without light. Any error in HSE06's gap passes into these energies. Stiff modes rule the phonons' mean energy, so the Huang–Rhys factor is a lower bound. This hybrid's light, as it's calculated here, wasn't checked against measurement.", "HSE06 often makes so wide a gap too narrow, by a few tenths of an eV or, in the widest, by over 2 eV, so levels may lie further from one edge or both than is given, and one just inside the true gap may be missed."], "on DD-RSH-CAM": ["Our DFT code then relaxed the perfect cell and three of the defect's structures in DD-RSH-CAM, on the same lattice. The perfect cell's atoms hardly moved. The valence-band top is the perfect cell's highest level, moved by DD-RSH-CAM's step from its k-point to the true top, and the gap of 6.5 eV is DD-RSH-CAM's by our DFT code. DD-RSH-CAM's share of exact exchange falls from 100% at short range to 22% at long range, which is the inverse of the crystal's electronic permittivity, and is half way between at 0.3 Å.", "At each structure's end our DFT code searched for a lower electronic state, with the net spin free. The atoms were held in that search, so it can miss a state that is lower only once they have moved. For the states that count it found none more than 0.03 eV lower.", "With r²SCAN, VASP also relaxed the states that are stable or nearly so in a larger supercell, of 280 atoms whose images lie 13.0 Å apart, and corrected them likewise. That changed their energies by −0.27 eV at +2, −0.34 eV at +1 and −0.43 eV at 0. DD-RSH-CAM wasn't run in that cell, and its energies at those charges are given the same changes. Any other charge takes the change of the nearest one that was repeated.", "As the Fermi level rises through the gap, the defect's charge goes from +2 to +1, then 0. (+2/+1) lies 4.45 eV above the valence-band top and 2.09 eV below the conduction-band bottom. (+1/0) lies 5.19 eV above the valence-band top and 1.35 eV below the conduction-band bottom. No negative state was found to be stable in the gap.", "Counting from the valence-band top, the study from r²SCAN's energies, in HSE06's gap of 5.8 eV, has (+2/+1) at 3.94 eV; (+1/0) at 4.77 eV. That puts (+2/+1) 1.85 eV and (+1/0) 1.02 eV below HSE06's conduction-band bottom.", "At a charge of +2, it has 4 N at 1.85 Å, where B had 4 N at 1.56 Å. At a charge of +1, with one unpaired electron and 66% of the atoms' spin on one Sb and three N, it has 4 N at 1.88 to 1.93 Å, where B had 4 N at 1.56 Å. At a charge of 0, it has 4 N at 1.90 to 1.99 Å, where B had 4 N at 1.56 Å, and lies 0.3 Å off the site.", "The defect's own relaxation in DD-RSH-CAM gained 0.01 eV at +2, 0.02 eV at +1 and 0.01 eV at 0.", "At a charge of +1 the defect can capture a hole from the valence-band top, which frees 4.45 eV. The atoms then move, by 2.1 amu^½ Å in mass-weighted distance, and give 1.01 eV to phonons, so the emission peaks at 3.44 eV. Of that relaxation, 0.16 eV is the correction for the cell's size, mostly for the ions' polarisation beyond it. The motion and its forces are only those within the cell. By the forces that set off that motion, the phonons' mean energy is 109 meV, and so the Huang–Rhys factor is 9.3. That makes the band 0.78 eV wide at half its height in the cold, and 0.79 eV at 300 K. The two states' parabolas cross 2.9 eV up, which is the classical barrier to capture without light. Any error in DD-RSH-CAM's gap passes into these energies. Stiff modes rule the phonons' mean energy, so the Huang–Rhys factor is a lower bound. This hybrid's light, as it's calculated here, wasn't checked against measurement."]}, "run_times": ["HSE06 single point, with a search for lower states, in our DFT code, 2 runs (128 atoms): 78 to 215 s each on 8 vCPUs (AMD EPYC).", "HSE06 relaxation, with a search for lower states, in our DFT code, 4 runs (128 atoms): 81 to 814 s each on 8 vCPUs (AMD EPYC, Intel Xeon).", "HSE06 band edges of the host in our DFT code (2 atoms): 5 s on 16 vCPUs (AMD EPYC).", "DD-RSH-CAM single point, with a search for lower states, in our DFT code, 2 runs (128 atoms): 117 to 271 s each on 8 vCPUs (AMD EPYC, Intel Xeon).", "DD-RSH-CAM relaxation, with a search for lower states, in our DFT code, 4 runs (128 atoms): 178 to 1,502 s each on 8 vCPUs (AMD EPYC, Intel Xeon).", "DD-RSH-CAM band edges of the host in our DFT code (2 atoms): 8 s on 16 vCPUs (AMD EPYC).", "HSE06 single point of a reference in our DFT code, 2 runs (2 to 12 atoms): 19 to 39 s each on 8 vCPUs (AMD EPYC).", "r²SCAN single point, with a search for lower states, in our DFT code, 4 runs (128 atoms): 38 to 271 s each on 8 vCPUs (AMD EPYC, Intel Xeon).", "r²SCAN single point of a reference in our DFT code, 2 runs (2 to 12 atoms): 3 to 6 s each on 8 vCPUs (AMD EPYC).", "G₀W₀ of the host in our DFT code (2 atoms): 7 s on 16 vCPUs (AMD EPYC).", "G₀W₀ of a doped supercell in our DFT code, 2 runs (128 atoms): 105 to 122 s each on 16 vCPUs (Intel Xeon)."]}